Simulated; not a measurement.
{"formula": "Ba4Ge3S9Cl2", "space_group": "P6_3", "property": "relaxed structure and ground state", "method": {"name": "PBE0", "program": "dft", "in_general": "The crystal is relaxed with density functional theory in a plane-wave PAW code, using PBE0, a hybrid functional with a quarter of exact exchange, with spin. DFT starts from a learned potential's guess (PET-MAD or PET-OMat) where that lies near the starting structure, and from the starting structure too where the guess goes far. A few collinear magnetic orders are tried wherever a moment survives, and the relaxation keeps the starting symmetry unless such an order lowers it. All this is at 0 K, for perfectly ordered crystals, without zero-point energy, spin–orbit coupling, a Hubbard U or long-range dispersion forces. Here r²SCAN relaxes each crystal first and searches its magnetic orders. PBE0 then relaxes it again on a coarser k-mesh, and its energy is corrected to the usual mesh by the change that r²SCAN shows between the two. In HSE06, where we tested it, that leaves an error of about 2 meV per atom in an insulator, and up to 20 in a metal. Where both functionals give a crystal no moments and a gap of over 0.15 eV, and r²SCAN shows that the coarser mesh displaces its structure, that is corrected in the same way.", "caveats": ["PBE0 is meant for wide gaps. In our tests, those that it put under 5 eV were 0.5 eV too wide on average, though ZnO's and AgCl's were a little too narrow."]}, "values": {"volume_Å3_per_atom": 28.86, "density_g_per_cm3": 3.6, "formation_energy_eV_per_atom": -1.553, "band_gap_eV": 4.56, "least_direct_gap_eV": 4.62, "magnetic_order": "none"}, "structure": {"cell": {"a": 9.925, "c": 12.18}, "sites": [["Ba", "2b", "1/3", "2/3", 0], ["Ba", "6c", 0.079, 0.3298, 0.6809], ["Ge", "6c", 0.1154, 0.4506, 0.3461], ["S", "6c", 0.0668, 0.7409, 0.9372], ["S", "6c", 0.0823, 0.4241, 0.1699], ["S", "6c", 0.1198, 0.6683, 0.4064], ["Cl", "2a", 0, 0, 0.2073], ["Cl", "2b", "1/3", "2/3", 0.7395]], "relaxed_in": "PBE0", "starting_structure": "a measured one from the Crystallography Open Database", "before_relaxation": {"space_group": "P6_3", "cell": {"a": 9.82, "c": 12.054}, "sites": [["Ba", "2b", "1/3", "2/3", 0], ["Ba", "6c", 0.0785, 0.329, 0.6831], ["Ge", "6c", 0.1159, 0.4481, 0.3511], ["S", "6c", 0.0699, 0.7499, 0.9385], ["S", "6c", 0.0866, 0.4256, 0.173], ["S", "6c", 0.1166, 0.6652, 0.4149], ["Cl", "2a", 0, 0, 0.2071], ["Cl", "2b", "1/3", "2/3", 0.7396]]}}, "measured": ["Measured at an unlisted temperature: a = 9.820 Å and c = 12.054 Å (Liu et al., Dalton Transactions, 2017; COD 7041862). The relaxed volume is 3.2% larger. In the measured cell, the relaxed fractional coordinates put every atom within 0.09 Å of its measured place."], "notes_on_the_results": {"notes": ["Relaxed Ba₄Ge₃S₉Cl₂: space group P6_3, 36 atoms in the primitive cell, 28.86 Å³ per atom, 3.60 g/cm³", "Neighbours: Ba1 has 1 Cl at 3.17 Å and 6 S (3 at 3.17 and 3 at 3.21 Å). Ba2 has 2 Cl at 2.98 and 3.10 Å and 7 S at 3.22 to 3.99 Å [1 more S at 4.61 Å]. Ge has 4 S (1 at 2.16, 1 at 2.17 and 2 at 2.26 Å) [GeS₄ tetrahedron, angles 102 to 114°]. S1 has 1 Ge at 2.16 Å and 3 Ba (1 at 3.17, 1 at 3.22 and 1 at 3.61 Å). S2 has 1 Ge at 2.17 Å and 4 Ba at 3.21 to 3.64 Å. S3 has 2 Ge at 2.26 Å (111° apart) and 2 Ba at 3.39 and 3.99 Å. Cl1 has 3 Ba at 2.98 Å. Cl2 has 4 Ba (3 at 3.10 and 1 at 3.17 Å). The shortest Ge–Ge distance is 3.73 Å.", "Formation energy: −1.553 eV per atom, from bcc Ba (space group Im-3m), Ge (space group Fd-3m), orthorhombic S₈ (space group Fddd) and Cl₂ molecules.", "Magnetism: no moments.", "r²SCAN had relaxed the crystal to 28.63 Å³ per atom.", "Band gap (PBE0): 4.56 eV, indirect, from M to Γ. The least direct gap is 4.62 eV, at Γ. On this structure r²SCAN's gap is 3.14 eV, and its least direct gap is 3.21 eV. PBE0 is meant for wide gaps. In our tests, those that it put under 5 eV were 0.5 eV too wide on average, though ZnO's and AgCl's were a little too narrow."]}, "run_times": {"this_calculation": ["The learned potential PET-MAD, first guess at the structure, which DFT may not use (36 atoms): 14 s on 4 vCPUs (AMD EPYC).", "r²SCAN single point, 3 runs (36 atoms): from 12 s to 19 s (both of those: 48 k-points) on 16 vCPUs (AMD EPYC), summing to 49 s.", "r²SCAN single point (36 atoms, 2×2×2 k-mesh): 12 s on 4 vCPUs (AMD EPYC).", "r²SCAN relaxation (36 atoms, 18 k-points, 7 steps): 22 s on 16 vCPUs (AMD EPYC).", "PBE0 relaxation (36 atoms, 2×2×2 k-mesh, 7 steps): 64 s on 32 vCPUs (AMD EPYC).", "r²SCAN single point with band energies, 2 runs (36 atoms, 18 k-points): 28 s (bands at 24 k-points) and 35 s (bands at 36 k-points) on 16 vCPUs (AMD EPYC).", "PBE0 single point (36 atoms, 2×2×2 k-mesh): 22 s on 32 vCPUs (Intel Xeon).", "Together these used 83 vCPU-minutes."]}}